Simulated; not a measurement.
{"formula": "Sr3Mn2PuO9", "space_group": "C2/m", "property": "magnetic ground state among collinear orders", "method": {"name": "r²SCAN+U (U = 1.7 eV on Mn)", "program": "dft", "known_error": "On oxides and halides with a U in our tests, it told rightly whether a magnet has a net moment or is an antiferromagnet in 158 of 184, missed measured ordered moments by 0.3 μB on average, and gave an order to 10 of 11 that really have none."}, "notes": ["The moments are spins alone, and a site's is that within a sphere whose radius is about 0.4 of its atom's shortest bond.", "A label such as O1 counts that element's sites, in the structure's order.", "The values with spin–orbit coupling rest on a further run, with no atom moved and the spins started along c. All the others leave it out. A small change in an actinide's spin doesn't show that the coupling matters little.", "A partly filled 5f shell has several states in r²SCAN, and a calculation can end in one that is up to 0.1 eV per atom above the lowest, with another gap and another ranking of the magnetic orders. An order of the 5f electrons can distort a crystal far more here than it really does: in our tests it strained a cubic one by 3.5%.", "The moments on plutonium are the spins alone, without the orbital moment, which opposes the spin and is usually as large or larger. The real moments on plutonium, and their order, may be quite different, or they may vanish.", "r²SCAN puts the filled 5f levels of plutonium too high and the empty ones too low, so the real gap may be much wider than r²SCAN's, as it was by 1.5 to 2 eV in our tests of three dioxides."], "caution": "Some of these results are doubtful; see the notes after them.", "structure": {"cell": {"a": 9.8, "b": 5.57, "c": 7.009, "beta": 90.84}, "sites": [["Sr", "2a", 0, 0, 0], ["Sr", "4i", 0.3337, 0, 0.6999], ["Mn", "4i", 0.3319, 0, 0.1557], ["Pu", "2c", 0, 0, 0.5], ["O", "2b", 0, 0.5, 0], ["O", "4e", 0.25, 0.25, 0], ["O", "4i", 0.159, 0, 0.3161], ["O", "8j", 0.0952, 0.2633, 0.6787]], "relaxed_in": "r²SCAN+U (U = 1.7 eV on Mn)", "starting_structure": "a calculated one from the Alexandria database"}, "values": {"magnetic_order": "antiferromagnetic", "kind_of_order_is_decided_in_this_method": false, "net_moment_μB_per_formula_unit": 0.0, "site_moments_μB": {"Mn": [2.96, -2.96], "Pu": [2.77, -2.77], "O1": [0.08, -0.08], "O3": [0.07, -0.07]}, "with_spin_orbit": {"sizes_of_spin_moments_μB": {"Mn": 2.96, "Pu": 2.57}}, "without_it_on_the_same_k_points": {"sizes_of_spin_moments_μB": {"Mn": 2.96, "Pu": 2.76}}, "list_of_orders": [{"order": "parallel spins", "energy_meV_per_magnetic_atom": 0}, {"order": "spins opposed in 1/6 of the Mn–Mn pairs at 3.92 Å and 1/6 of the Mn–Pu pairs at 4.05 Å", "energy_meV_per_magnetic_atom": 44}, {"order": "spins opposed in 1/3 of the Mn–Mn pairs at 3.92 Å and 1/3 of the Mn–Pu pairs at 4.05 Å", "energy_meV_per_magnetic_atom": 64}, {"order": "the ground state's order (spins opposed in 2/3 of the Mn–Mn pairs at 3.92 Å and 2/3 of the Mn–Pu pairs at 4.05 Å)", "energy_meV_per_magnetic_atom": 97}, {"order": "Mn opposed to Pu (spins opposed in none of the Mn–Mn pairs at 3.92 Å and all of the Mn–Pu pairs at 4.05 Å)", "energy_meV_per_magnetic_atom": 149}, {"order": "spins opposed in all of the Mn–Mn pairs at 3.92 Å and all of the Mn–Pu pairs at 4.05 Å", "energy_meV_per_magnetic_atom": 339}]}, "ground_state": {"method": "r²SCAN+U", "program": "dft", "energy_above_hull_meV_per_atom": 52}, "notes_on_the_results": {"notes": ["A run with spin–orbit coupling can settle in several states, so it was started both afresh and from the saved density of a run without the coupling. The start from the density gives the values with the coupling, since it ended 13 meV per Pu atom below the fresh start, which had a gap of 0.60 eV. These starts can't rule out a still lower state. Each run that read the density was on the DFT code, and its time includes a repeat of the run that saved it.", "By their coarse meshes of k-points, the list's energies can be several meV off.", "The crystal's relaxation began in space group P-3m1 with 15 atoms in the primitive cell, and didn't keep that symmetry.", "The magnetic order is undecided, since a last start reached a state below the one that is given, and no other orders were tried there. Spins are opposed in all of the Mn–Mn pairs at 3.87 Å and in none at 3.98 Å. The spins form alternating (101) layers, 2.8 Å apart. The pairs that O bridges at over 140° are Mn–O–Mn at 3.87 Å (180°) and 3.98 Å (180°), 2/3 opposed; and Mn–O–Pu at 4.02 Å (176°) and 4.08 Å (174°), 2/3 opposed.", "This is the lowest state, but for one that is told of below, found from 14 collinear starts. The list's distances and energies, per Mn or Pu atom, are from rougher runs with fewer k-points, on the structure relaxed from parallel spins. With the two compared states relaxed and with the full k-points, this state lies 1.8 meV per Mn or Pu atom below parallel spins. The list leaves out further states, from +67 up. In the list, the states at 0, +44, +64, +149 and +339 are metals.", "This order ends lower than in the list, after a relaxation that shifts atoms by up to 0.11 Å.", "Relaxed from bonds that are long and short in turn from ion to ion, which the starting structure's symmetry forbids, the crystal reaches a state with parallel spins that lies 29 meV per Mn or Pu atom below the state that is given, with a gap of about 0.2 eV. That shifts atoms by up to 0.37 Å, and the gain includes any tilts or other moves that come with it. So it would distort, and the values are the undistorted crystal's."]}}